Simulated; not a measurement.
{"formula": "Cs3CoBr5", "space_group": "I4/mcm", "property": "refractive index and optical absorption", "method": {"name": "r²SCAN+U+rVV10 by independent particles, moved to HSE06's gap, without excitons, local fields, phonons or spin–orbit coupling", "program": "dft", "known_error": "We have no test on magnets, and in our tests on 54 other crystals with direct gaps over 1.2 eV, it missed the refractive index measured below the gap by 3% on average."}, "notes": ["In a magnet one shift for all transitions is crude, and those within an ion's own shell, which colour many such crystals, are missing.", "The onsets share the error of HSE06's gap. In our tests on 44 magnetic insulators of 3d metals, HSE06 missed the measured gap, mostly an edge of absorption, by 0.7 eV on average, and was usually too wide.", "Coordinates of k are in the reciprocal axes of the conventional cell.", "The remaining notes are on the crystal's structure and ground state.", "In our tests on five chlorides and bromides, the gap in r²SCAN with a U was up to 1.5 eV too narrow.", "r²SCAN+U+rVV10 can choose the wrong magnetic order, or give one to a crystal that really has none."], "caution": "The crystal's structure or ground state is in some doubt; see the notes after the results.", "values": {"refractive_index_at_long_wavelengths": 1.72, "electronic_permittivity": 2.95, "refractive_index_at_589_nm": 1.75, "refractive_index_at_589_nm_by_polarisation": {"across c": 1.74, "along c": 1.75}, "birefringence_at_long_wavelengths": 0.001, "birefringence_at_589_nm": 0.002, "abbe_number": 35, "onset_of_direct_absorption_at_1_per_μm_eV": 4.13, "onset_above_band_gap_eV": 0.08, "onset_of_direct_absorption_at_10_per_μm_eV": 5.12, "direct_absorption_at_589_nm_per_μm": 0, "efficiency_of_an_ideal_solar_cell_0.5_μm_thick_by_direct_absorption_percent": 0.0}, "structure": {"cell": {"a": 9.471, "c": 15.133}, "sites": [["Cs", "4a", 0, 0, 0.25], ["Cs", "8h", 0.1577, 0.6577, 0], ["Co", "4b", 0, 0.5, 0.25], ["Br", "4c", 0, 0, 0], ["Br", "16l", 0.1453, 0.6453, 0.3437]], "relaxed_in": "r²SCAN+U+rVV10 (U = 2.3 eV on Co)", "starting_structure": "a measured one from the Crystallography Open Database"}, "ground_state": {"method": "r²SCAN+U+rVV10", "program": "dft", "energy_above_hull_meV_per_atom": 0, "magnetic_order": "ferromagnetic", "kind_of_order_is_decided_in_this_method": false}, "notes_on_the_results": {"notes": ["Every transition is moved up by 0.96 eV, which makes the least direct gap 4.08 eV, as in HSE06. The band gap in HSE06 is 4.05 eV, and without phonons nothing is absorbed between the two.", "The transition across r²SCAN+U+rVV10's least direct gap, at the zone-boundary point k = (0, 0, 1), is forbidden or nearly so: its Kane energy 2|p|²/m is under 0.01 eV. The first transition at that point whose mean Kane energy is 1 eV or more lies 2.19 eV higher.", "The polarisations' onsets lie close together: their spread, from where one reaches 1 per μm to where all do, is 0.06 eV.", "Up to 11 eV, the mean ε₂, smoothed, has peaks of 0.68 at 5.2 eV, 0.99 at 6.3 eV, 3.1 at 7.5 eV and 4.4 at 8.4 eV.", "The remaining notes are on the crystal's structure and ground state.", "The magnetic order is undecided, since the lowest states are too close to rank with confidence.", "The gap depends on the order: in r²SCAN+U+rVV10 and on the same k-points, another state, with opposed spins and no net moment, has a gap that is 0.08 eV wider."]}, "run_times": {"this_property": ["HSE06 single point with band energies (18 atoms, 2×2×2 k-mesh, bands at 2 k-points, spin-polarised): 43 s on 16 vCPUs (AMD EPYC).", "r²SCAN+U+rVV10 single point with independent-particle optics, 2 runs (18 atoms, 75 k-points, spin-polarised): 55 s (1 k-point for the optics, 55 empty bands) and 8.8 min (124 empty bands) on 16 vCPUs (AMD EPYC).", "Together these used 2.8 vCPU-hours."]}}